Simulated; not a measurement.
{"formula": "Nb5MoSn2", "space_group": "P-4m2", "property": "relaxed structure and formation energy", "method": {"name": "r²SCAN", "program": "dft", "known_error": "On alloys and other crystals with few anions or none in our tests, it missed measured formation enthalpies by 0.05 eV per atom and volumes by 1.5% on average. Its competing phases and elements may have used any of our builds. Put on one zero, their energies agreed within 0.13 meV per atom in nine of ten, but about one magnetic run in fifty ended in another state."}, "notes": ["A learned potential took the relaxation's first steps, and DFT finished it. No distortion of lower symmetry was looked for, except any that an order of spins or orbitals brings, so the crystal may be unstable against one.", "The values with spin–orbit coupling rest on a further run, with no atom moved. All the others leave it out.", "The hull is built from a list of measured and predicted phases of these elements, in the same method. Most of those were relaxed by a learned potential and then loosely by DFT, which in a few left the potential's cell as it was.", "In our tests the cohesive energies of 22 transition metals missed by 0.4 eV per atom on average, and a compound carries its elements' errors in proportion.", "The states at the Fermi level are averaged over about 0.1 eV.", "A label such as Nb1 counts that element's sites, in the structure's order.", "The formation energy is relative to bcc Nb, bcc Mo and grey Sn.", "Our list of phases has no other structure of this formula, so none was compared.", "r²SCAN puts grey tin, the reference for Sn, about 0.1 eV per atom too far below white tin, the metal (against the real difference in Mehl et al., arXiv:2010.07168). So a metal's formation energy can be about 0.1 eV too high for each Sn atom, as our fit to measured intermetallics also finds, with a wide scatter. That changes its energy above the hull only where elemental Sn is a competing phase."], "values": {"formation_energy_eV_per_atom": -0.211, "energy_above_hull_meV_per_atom": 0, "cohesive_energy_eV_per_atom": 5.75, "band_gap_eV": 0.0, "states_at_fermi_level_per_eV_per_atom": 1.09, "unenhanced_sommerfeld_coefficient_mJ_per_K2_per_mol_of_atoms": 2.56, "density_g_per_cm3": 9.08, "volume_Å3_per_atom": 18.24, "magnetic_order": "none", "formation_energy_with_spin_orbit_eV_per_atom": -0.212, "band_gap_with_spin_orbit_eV": 0.0, "states_at_fermi_level_with_spin_orbit_per_eV_per_atom": 1.08, "dimensions_of_bonding": 3, "is_polar": false, "nearest_neighbours_Å": {"Nb–Nb": 2.61, "Nb–Mo": 2.64, "Nb–Sn": 2.94}, "neighbours": {"Nb1": "2 Mo at 2.64 Å (180° apart), 4 Sn at 2.94 Å and 8 Nb at 3.22 Å", "Nb2": "8 Nb (2 at 2.61 to 2.65 and 6 at 3.22 to 3.25 Å), 4 Sn (3 at 2.94 and 1 at 2.95 Å) and 2 Mo at 3.21 Å", "Mo": "10 Nb (2 at 2.64 and 8 at 3.21 Å) and 4 Sn at 2.94 Å", "Sn": "10 Nb (8 at 2.94 and 2 at 2.95 Å) and 2 Mo at 2.94 Å [icosahedron]"}, "lowest_mixture_of_other_formulas": [{"formula": "Nb3Sn", "space_group": "Pm-3n", "share_of_atoms": 0.5, "formation_energy_eV_per_atom": -0.226, "structure_is_from": "the Materials Project"}, {"formula": "Nb2MoSn", "space_group": "P4_2/mmc", "share_of_atoms": 0.5, "formation_energy_eV_per_atom": -0.186, "structure_is_by_analogy": true}], "energy_above_that_mixture_meV_per_atom": -5}, "structure": {"cell": {"a": 5.256, "c": 5.281}, "sites": [["Nb", "1a", 0, 0, 0], ["Nb", "4k", 0.2481, 0.5, 0.2517], ["Mo", "1d", 0, 0, 0.5], ["Sn", "2g", 0, 0.5, 0.7499]], "relaxed_in": "r²SCAN", "before_relaxation": {"source": "a guess, made by putting other elements into another crystal's structure, and relaxing or resizing it with learned potentials", "space_group": "P-4m2", "cell": {"a": 5.281, "c": 5.243}, "sites": [["Nb", "1a", 0, 0, 0], ["Nb", "4k", 0.2509, 0.5, 0.2524], ["Mo", "1d", 0, 0, 0.5], ["Sn", "2g", 0, 0.5, 0.7516]]}}, "notes_on_the_results": {"notes": ["The relaxed crystal is itself among the listed phases, one built by analogy with a form of TaNb₅Sn₂.", "No lower state came from starting with parallel or opposed spins."]}, "run_times": {"relaxation_and_ground_state": ["The learned potential PET-MAD, first guess at the structure, which DFT may not use (8 atoms): 15 s on 4 vCPUs (AMD EPYC).", "r²SCAN single point, 16 runs: from 12 s (8 atoms, 250 k-points, light settings) to 43 s (8 atoms, 250 k-points, spin-polarised, light settings) on 4 vCPUs (AMD EPYC), summing to 6.8 min.", "r²SCAN single point, 3 runs (16 atoms, spin-polarised, light settings): from 13 s (128 k-points) to 14 s (5×5×5 k-mesh) on 16 vCPUs (AMD EPYC), summing to 41 s.", "r²SCAN relaxation (8 atoms, 250 k-points, 6 steps): 25 s on 4 vCPUs (AMD EPYC).", "r²SCAN single point with band energies (8 atoms, 320 k-points, bands at 157 k-points): 31 s on 4 vCPUs (AMD EPYC).", "r²SCAN single point with density of states (8 atoms, 128 k-points, 1,024-point k-mesh for the density of states): 23 s on 4 vCPUs (AMD EPYC).", "r²SCAN+SOC single point with density of states (8 atoms, 128 k-points, 1,024-point k-mesh for the density of states): 22 s on 16 vCPUs (AMD EPYC).", "Together these used 50 vCPU-minutes."]}}